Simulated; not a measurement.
{"formula": "K2LiGaSb2", "space_group": "Ibam", "property": "orbital make-up of the electronic states", "method": {"name": "r²SCAN+rVV10, with Löwdin's projections of the states", "program": "our DFT code", "known_error": "In our tests on 61 crystals, our DFT code and VASP agreed within 0.05 eV on a centre and 1 point on a share nine times in ten, but another choice of orbitals often changes a share by 10 to 60% of itself, and typically moves a centre by 0.1 eV, or by 0.3 for an early metal's d and 0.7 for a metal's p."}, "notes": ["Our DFT code projects the states on free atoms' orbitals, made orthogonal by Löwdin's method, and our own script averages over energy, so counts and shares are approximate.", "A shell's centre is the mean energy of the middle 80% of its filled states, over all its element's atoms, and its marks are the means around their 10% and 90% points. Its count includes its share of the bonds, so a formally empty shell has one too.", "Energies are from the valence-band top, and states are counted down to −17 eV. A shell may have gaps between its marks, so its centre is a mean and needn't be a level. Weight in a distant band can pull a mark far out, and the centre too.", "The shares of the highest filled and the lowest empty state are means over any states that are degenerate with them. Those within 0.3 eV can differ, since a flatter band nearby can outweigh that state.", "The rest of the states lies in shells that aren't named, such as most elements' outer s, or in no orbital, as between the atoms. Most metals' empty p shells aren't projected on, so their neighbours' counts and shares take in part of that weight.", "These states are calculated without spin–orbit coupling, which would split Sb 5p.", "The remaining notes are on the crystal's structure and ground state.", "Without spin–orbit coupling, a narrow gap in r²SCAN+rVV10 of a compound of Sb, Te, Hg or Tl can be too wide as well as too narrow.", "With spin–orbit coupling a gap in r²SCAN+rVV10 is usually too narrow, so it needn't be nearer the real one than the gap without."], "structure": {"cell": {"a": 6.67, "b": 15.668, "c": 6.783}, "sites": [["K", "8j", 0.2369, 0.1688, 0], ["Li", "4a", 0, 0, 0.25], ["Ga", "4b", 0.5, 0, 0.25], ["Sb", "8j", 0.2277, 0.4031, 0]], "relaxed_in": "r²SCAN+rVV10", "starting_structure": "a calculated one from the Open Quantum Materials Database"}, "values": {"filled_shells": {"K 3p": {"electrons_per_atom": 6.0, "centre_eV": -14.75, "lower_mark_eV": -14.8, "upper_mark_eV": -14.7}, "Ga 4s": {"electrons_per_atom": 1.2, "centre_eV": -6.49, "lower_mark_eV": -10.2, "upper_mark_eV": -4.6}, "Ga 4p": {"electrons_per_atom": 2.0, "centre_eV": null, "lower_mark_eV": null, "upper_mark_eV": -1.4}, "Sb 5s": {"electrons_per_atom": 1.6, "centre_eV": -8.54, "lower_mark_eV": -10.0, "upper_mark_eV": -4.8}, "Sb 5p": {"electrons_per_atom": 4.2, "centre_eV": -1.64, "lower_mark_eV": -4.2, "upper_mark_eV": -0.4}}, "shares_within_0.3_eV_of_the_valence_band_top_percent": {"Sb 5p": 94, "Ga 4p": 1, "the rest": 4}, "shares_within_0.3_eV_of_the_conduction_band_bottom_percent": {"Sb 5p": 39, "Ga 4s": 31, "Ga 4p": 3, "Sb 5s": 1, "the rest": 25}, "shares_of_the_highest_filled_state_percent": {"Sb 5p": 97, "the rest": 3}, "shares_of_the_lowest_empty_state_percent": {"Sb 5p": 44, "Ga 4s": 32, "the rest": 24}}, "ground_state": {"method": "r²SCAN+rVV10", "program": "our DFT code", "energy_above_hull_meV_per_atom": 0, "magnetic_order": "none"}, "notes_on_the_results": {"notes": ["Part of Ga 4p lies far down, among the s bands, which pull its lower mark down to −9.0 eV, and can pull its centre too, which comes out at −3.97 eV, so neither is given as a value.", "The highest energy at which K 3p holds most of the states is −14.66 eV, and the next band begins 4.20 eV above that."]}, "run_times": {"this_property": ["Our DFT code, r²SCAN+rVV10 single point with density of states (12 atoms, 5×5×5 k-mesh, 9×9×9 k-mesh for the density of states): 35 s on 16 vCPUs (Intel Xeon)."]}}